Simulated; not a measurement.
{"material": "amorphous SiO₂/largely crystalline HfO₂ with an oxide layer of 75% Ti and 25% Ho", "family": "dipole layers between amorphous silica and largely crystalline hafnia", "design": {"dopant": "Ho", "codopant": "Ti", "share": 75}, "added_cations_1e14_per_cm2": {"Ho": 1.81, "Ti": 5.44}, "method": "Learned potentials made this structure. NEP89 quenched the two films, and PET-MAD relaxed them, and then, with every mass set to 25 u, melted the middle of the stack at 5000 K, held it at 3200 K for 4.5 ps, cooled it to 1400 K in 9 ps and then to 100 K, and relaxed it. r²SCAN in our DFT code at 500 eV (PAW, Γ point, dipole correction) then relaxed it for up to 12 steps, towards 0.12 eV/Å. Atoms tagged 0 stayed where the potentials put them, and those tagged 2 moved as one body. The undoped stacks' and crystalline oxides' values were calculated beforehand in our DFT code, with the same PAW files. A threshold shift is the vacuum step of a blank, which is the same stack with a layer of HfO₂, less this stack's. The learned potential is poor for open 4f shells, so it melted Y in place of Ho, and only the DFT relaxation tells the two apart. There Ho is trivalent, with its 4f electrons held in the core, so their levels are left out of the gap.", "check_against_measurements": {"summary": "This method missed its check against measured shifts twice. At first, against the stack with no layer, only three of La, Al, Y, Mg and Sc had the right sign, where four were asked. The blank was brought in after that, and Ti, Ta, Sr and three lanthanides were tried, the last with Y standing in for them in the melt. Differences between layers were then 0.32 V off (root mean square), where 0.25 was allowed and predicting no change gives 0.44. Against the blank, ten of the 11 shifts were too negative, and two of the three measured as positive weren't reproduced. The most negative shift was about twice the largest reported for it, and for the four new elements with negative measured shifts, differences were no better than predicting none. So the check supports a large change's direction, and not its size. Most measured doses are unknown, and two values are inferred from abstracts. The other elements, and the gap, thickness and energy, are unchecked.", "properties": {"threshold shift": {"bar": "missed, with differences between layers 0.32 V off, where 0.25 was allowed and predicting no change gives 0.44, and two of three measured positive shifts not reproduced", "least_change_taken_as_resolved": "0.75 V"}}}, "limits": "There is no silicon channel, gate metal or fixed charge, and the layer was put at the interface by hand. The potentials have no explicit long-range electrostatics. PET-MAD's energies favour large dipoles more than r²SCAN's do, so it probably exaggerates differences between layers. The slab's free faces can set its gap. The melt's height is fixed by an assumed volume for each oxide, which the added thickness mostly repeats.", "caution": "Some of these results are doubtful; see the notes after them.", "zero_of_the_shifts": "The blank only adds HfO₂ to HfO₂, which should shift nothing, yet its vacuum step lies 0.26 ± 0.05 V from that of the stack with no layer, for an unknown cause. So the zero of these shifts is unsure by about that much, and those from the blank were mostly more negative than the measured ones. This layer's mean shift is negative from the blank and positive from the stack with no layer, so the calculation doesn't show which way it moves a threshold.", "cells": 127, "threshold_shift_V": {"mean": -0.212, "standard_error": 0.063}, "added_thickness_angstrom": {"mean": 2.461, "standard_error": 0.022}, "slab_gap_r2SCAN_plus_HSE06_opening_eV": {"mean": 4.268, "standard_error": 0.044}, "energy_per_cation_from_crystalline_oxide_eV": {"mean": 0.074, "standard_error": 0.028}, "single_cells_shifts_V": [-0.96, -0.61, -0.29, -1.3, -0.18, -0.03, 0.18, -0.89, -0.36, -0.4, -0.73, -0.74, -0.32, -1.88, 0.61, 0.34, -0.88, -0.44, 0.81, 0.93, -1.1, 0.63, 0.15, -0.63, 1.21, -1.05, -0.5, -0.73, 0.11, 0.39, -0.82, -0.79, 0.16, 0.82, -0.21, 0.12, 0.3, -0.06, -1.67, -0.28, -0.13, -0.96, -0.18, -1.06, 0.44, -0.18, 0.84, 0.55, -0.15, 0.2, -1.51, 1.57, -0.79, 1.05, 0.98, -1.16, 0.91, -0.7, 0.57, -0.16, -1.21, -0.12, -0.43, -0.22, 0.23, 0.25, 0.37, -0.78, -0.96, 0.14, 1.12, 0.09, 0.14, 0.22, -1.23, -0.93, -0.22, 0.08, -0.05, -0.84, 0.31, 0.13, 0.18, -0.31, -0.75, -0.51, 0.9, -0.45, -0.12, 0.64, -0.49, 0.71, 0.26, -0.99, 0.88, -0.58, -0.25, 0.25, -0.78, -0.72, -1.78, 0.03, -0.45, -0.31, -0.77, -0.79, -0.22, -0.49, -0.64, -0.05, -0.29, -0.49, -1.01, 0.56, -2.22, 0.05, -0.01, -0.05, -0.48, 1.23, 0.49, 0.98, -0.33, -1.88, -0.25, 0.02, -0.68], "report": "Means over 127 cells, each ± its standard error. Learned potentials melted, quenched and relaxed them, and r²SCAN relaxed their middles further.\nLeft out: 1 because the gap was under 0.2 eV.\nThreshold shift from the blank: −0.21 ± 0.06 V. Single cells scatter by 0.71 V, with quartiles of −0.73, −0.22 and +0.22 V.\nThat is a dipole of −0.08 ± 0.02 D for each added cation, counted positive where the hafnia's side is positive.\nFrom the stack with no layer, the shift would be +0.06 ± 0.07 V. The check against measurements didn't settle which zero is better. The two zeros give opposite signs here.\nFormal ionic charges on the same atoms, with no electronic screening, would give −1.14 ± 0.27 V from the blank.\nIn 4 of the cells, HSE06 at fixed atoms moves the shift by −0.05 ± 0.01 V. That isn't included.\nNo measured shift was compared for Ho.\nMeasured with Ti alone, in other stacks: about +0.25 V for 1 nm of its oxide (Maeng et al., Applied Physics Letters 96, 082905, 2010).\nHo: effective coordination number 5.3, with Ho–O bonds of 2.25 Å. Of its oxygens, 36% also bind Si and 55% Hf. Its depths have a standard deviation of 1.6 Å.\nTi: effective coordination number 4.3, with Ti–O bonds of 1.87 Å. Of its oxygens, 33% also bind Si and 55% Hf. Its depths have a standard deviation of 1.8 Å.\nAgainst the stack with no layer, Si–O–Si bridges change by −1.8 ± 0.2 a cell, and oxygens on just one Si by +3.8 ± 0.4. Against the blank, whose HfO₂ itself opens about two bridges, they change by +0.2 ± 0.2 and −0.3 ± 0.4.\nThickness added to the stack with no layer: +2.46 ± 0.02 Å. The melt was held 2.44 Å taller, by an assumed 33.6 Å³ for each added cation with its oxygen, so this thickness mostly repeats an input.\nGap of the whole slab: 4.27 ± 0.04 eV, against 5.09 in the blank. It is r²SCAN's mean of 3.04 eV, plus the 1.23 eV that HSE06 adds in 4 of the cells.\nIn r²SCAN the highest filled state lies 95% on O, with 38% in the two unmelted outer layers. In r²SCAN the lowest empty state lies 76% on Ti, 20% on O, with 1% in the two unmelted outer layers. A state's shares are as our DFT code divides it among the atoms, and another division would give other shares.\nEnergy to take in a cation from Ho₂O₃ (space group 206, relaxed in r²SCAN in VASP) and TiO₂ (space group 136, relaxed in r²SCAN in VASP): +0.07 ± 0.03 eV. It includes what the fast quench leaves in the glass.\nThe learned potential is poor for open 4f shells, so it melted Y in place of Ho, and only the DFT relaxation tells the two apart. There Ho is trivalent, with its 4f electrons held in the core, so their levels are left out of the gap.\nr²SCAN's root mean square force on the melted atoms was 0.17 eV/Å before it relaxed them. The largest force left in a cell has a median of 0.10 eV/Å, and is at most 2.22.", "notes_on_the_results": {"known_limit": "Where our DFT code holds a lanthanide's 4f shell in the core, it uses pslibrary's PAW files with an added f projector. That projector was set by agreement with VASP, so a repeat in VASP isn't wholly independent. "}, "run_times": ["melt and quench of 2 cells with the learned potential PET-MAD, 64 runs (167 atoms): 1,998 to 6,622 s each on 4 vCPUs (AMD EPYC, Intel Xeon).", "r²SCAN relaxation in our DFT code, 128 runs (167 atoms): 124 to 1,223 s each on 16 vCPUs (AMD EPYC, Intel Xeon).", "HSE06 single point in our DFT code, 4 runs (167 atoms): 518 to 1,206 s each on 16 vCPUs (AMD EPYC, Intel Xeon)."]}